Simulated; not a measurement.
{"material": "NiSi on BP(001)", "family": "semiconductors under one contact", "design": {"semiconductor": "BP", "face": "(001)", "contact": "NiSi"}, "name": "NiSi on BP(001)", "semiconductor": "BP", "semiconductor_face": "(001)", "contact": "NiSi", "contact_structure": "MnP type", "contact_space_group": "Pnma", "spin": "none, so any magnetic order is left out", "terminating_element": null, "segregated_element": null, "method": "Periodic cells of alternating semiconductor and contact, each with two interfaces and its own orientation of the contact, which takes the strain. The learned potential PET-MAD chose each cell's endings and arrangement. Our DFT code then relaxed all but the semiconductor's middle in r²SCAN (PAW, 480 eV). A barrier joins r²SCAN's Fermi level to the bulk's HSE06 band edges through the electrostatic potential in that middle, with spin–orbit coupling in the valence edge. It and the interface energy are means of the cell's two interfaces. The interface energy is against the bulk semiconductor and the strained contact, whose strain energy is the learned potential's, at the chemical potentials given, which are in the middle of any range that is left free, and against the pure element for any added atoms. That with no reservoir has each cell at the potentials that favour it least, of those that the two crystals allow. A relaxation has settled once its forces are under 0.12 eV/Å and the next step promises under 0.03 eV, or once they are under 0.35 eV/Å and two steps have gained under 0.03 eV.", "check_against_measurements": {"summary": "The calculated electron barriers were compared with 84 published values, for cleanly laid metals and a few silicides on 16 semiconductors, and their difference between two semiconductors under one contact was 0.42 eV off (root mean square), or 0.38 eV without two partly finished cases. Diamond, SiC, GaN and ZnO were then set aside, as their barriers had been 0.6 to 1.2 eV off in separate checks of changing the contact, and on the other eleven it was 0.30 eV off, against 0.58 eV for predicting none, with barriers that were 0.16 eV too low on average, and nearly 0.4 eV on ZnS, ZnTe and CdTe. The difference between two contacts on one III–V crystal was worse than predicting none, and so was that between two nitrides or other such compounds on Si or Ge. On Ge, counting a later comparison, six of the seven contacts that were calculated under 0.35 eV measure 0.49 to 0.60. The ordered alloys, InAs, GaSb, AlSb, AlP, BP, BAs, BeTe, CdSe, the polar faces of CdS, compound contacts on any of these but Si and Ge, hole barriers, interface energies and the effect of changing the face are unchecked.", "properties": {"electron barrier": {"bar": "missed, with an error in a change of 0.42 eV, against a bar of 0.40 and 1.50 for predicting no change, once two partly finished cases are counted", "least_change_taken_as_resolved": "0.45 eV"}}, "failed": {"a barrier's change between two contacts on one III–V crystal": "an error in a change of 0.22 eV, against a bar of 0.40 and 0.17 for predicting no change", "a barrier's change between two nitrides or other such compounds on Si or Ge": "an error in a change of 0.36 eV, against a bar of 0.40 and 0.26 for predicting no change"}}, "notes": ["every interface is clean and at 0 K; the search lets the outer 3 to 4 Å of each crystal mix, which for a reactive metal can take up most or all of the contact, as that may be only 11 Å thick", "the search is short and can miss the lowest arrangement, and the barriers have no image lowering or band bending", "the k-mesh is shifted to leave out the zone's centre, so states at a band's very edge aren't sampled; a negative barrier means that the Fermi level lies in the band, and its size is rough", "VASP supplied the band edges' small steps from the k-mesh to the true extrema, and the spin–orbit shift"], "caution": "Some of these results are doubtful; see the notes after them.", "electron_barrier_eV": 1.36, "hole_barrier_eV": 0.58, "hse06_band_gap_eV": 1.95, "interface_energy_J_per_m2": 1.29, "interface_energy_with_no_reservoir_J_per_m2": 2.13, "values_are": "means over the cells", "cells_without_a_result": 0, "barrier_standard_error_eV": 0.1, "barrier_standard_error_is": "from the 0.14 eV by which such a contact's cells usually scatter", "chemical_potentials_against_the_elements_eV": {"B": -0.48, "P": -0.48, "Ni": -0.48, "Si": -0.48}, "cells": [{"contact_face": "(011)", "contact_strains_percent": [-1.4, -5.9], "area_angstrom2": 61.6, "formula": "B54Ni40P60Si32", "electron_barrier_eV": 1.36, "hole_barrier_eV": 0.58, "interface_energy_J_per_m2": 1.26, "k_mesh": [4, 4, 1], "largest_force_eV_per_angstrom": 0.075, "relaxation_settled": true, "thickest_mixed_layer_angstrom": 0.0, "contact_atoms": 72, "contact_atoms_over_3.6_angstrom_from_the_semiconductors": 50, "structure_from_the_learned_potential": {"lattice_angstrom": [[6.409, 0.0, 0.0], [0.0, 9.614, 0.0], [-1.978, -4.007, 35.791]], "species": ["Ni", "Ni", "Ni", "Ni", "Si", "Si", "Si", "Si", "Si", "Si", "Si", "Si", "Ni", "Ni", "Ni", "Ni", "Ni", "Ni", "Ni", "Ni", "P", "P", "P", "P", "P", "P", "B", "B", "B", "B", "B", "B", "P", "P", "P", "P", "P", "P", "B", "B", "B", "B", "B", "B", "P", "P", "P", "P", "P", "P", "B", "B", "B", "B", "B", "B", "P", "P", "P", "P", "P", "P", "B", "B", "B", "B", "B", "B", "P", "P", "P", "P", "P", "P", "B", "B", "B", "B", "B", "B", "P", "P", "P", "P", "P", "P", "B", "B", "B", "B", "B", "B", "P", "P", "P", "P", "P", "P", "B", "B", "B", "B", "B", "B", "P", "P", "P", "P", "P", "P", "B", "B", "B", "B", "B", "B", "P", "P", "P", "P", "P", "P", "B", "B", "B", "B", "B", "B", "P", "P", "P", "P", "P", "P", "Ni", "Ni", "Ni", "Ni", "Ni", "Ni", "Ni", "Ni", "Si", "Si", "Si", "Si", "Si", "Si", "Si", "Si", "Ni", "Ni", "Ni", "Ni", "Ni", "Ni", "Ni", "Ni", "Si", "Si", "Si", "Si", "Si", "Si", "Si", "Si", "Ni", "Ni", "Ni", "Ni", "Ni", "Ni", "Ni", "Ni", "Si", "Si", "Si", "Si", "Si", "Si", "Si", "Si", "Ni", "Ni", "Ni", "Ni"], "cartesian_positions_angstrom": [[2.357, 3.672, -14.836], [5.559, 5.944, -14.836], [2.353, 8.488, -14.795], [5.556, 1.12, -14.792], [4.278, 7.618, -13.903], [1.076, 1.995, -13.907], [4.232, 2.725, -13.899], [1.025, 6.889, -13.896], [6.204, 4.369, -13.087], [2.998, 5.243, -13.084], [6.289, 9.349, -13.032], [3.083, 0.264, -13.033], [4.973, 6.12, -12.37], [1.768, 3.492, -12.37], [4.877, 1.32, -12.085], [1.675, 8.289, -12.087], [1.136, 5.822, -11.976], [4.342, 3.789, -11.976], [1.365, 1.131, -11.758], [4.57, 8.478, -11.756], [4.807, 6.697, -10.32], [1.601, 2.915, -10.319], [1.63, 6.927, -10.19], [4.833, 2.689, -10.188], [1.607, 9.381, -10.073], [4.812, 0.232, -10.074], [3.239, 6.503, -9.148], [6.395, 6.531, -9.146], [0.034, 3.112, -9.147], [3.189, 3.086, -9.145], [3.205, 0.007, -8.972], [0.0, 9.609, -8.971], [3.205, 4.799, -8.09], [0.002, 4.817, -8.091], [3.248, 8.012, -7.879], [0.042, 1.603, -7.878], [6.373, 8.016, -7.868], [3.168, 1.599, -7.868], [4.808, 4.812, -6.904], [1.603, 4.804, -6.903], [1.606, 8.01, -6.785], [4.81, 1.606, -6.784], [1.603, 1.606, -6.732], [4.808, 8.009, -6.732], [1.602, 3.234, -5.679], [1.604, 6.386, -5.698], [1.604, -0.008, -5.637], [4.809, 3.23, -5.698], [4.806, 6.38, -5.68], [4.808, 0.008, -5.638], [3.206, 0.001, -4.515], [3.208, 3.221, -4.545], [3.203, 6.394, -4.544], [6.41, -0.0, -4.515], [6.407, 3.221, -4.544], [6.412, 6.394, -4.545], [3.205, 1.602, -3.399], [3.205, 4.807, -3.399], [3.205, 8.012, -3.399], [6.409, 1.602, -3.399], [6.409, 4.807, -3.399], [6.409, 8.012, -3.399], [4.807, 8.012, -2.266], [4.807, 1.602, -2.266], [4.807, 4.807, -2.266], [1.602, 8.012, -2.266], [1.602, 1.602, -2.266], [1.602, 4.807, -2.266], [4.807, 9.614, -1.133], [4.807, 3.205, -1.133], [4.807, 6.409, -1.133], [1.602, 9.614, -1.133], [1.602, 3.205, -1.133], [1.602, 6.409, -1.133], [0.0, 6.409, 0.0], [0.0, 0.0, 0.0], [0.0, 3.205, 0.0], [3.205, 6.409, 0.0], [3.205, 0.0, 0.0], [3.205, 3.205, 0.0], [0.0, 8.012, 1.133], [0.0, 1.602, 1.133], [0.0, 4.807, 1.133], [3.205, 8.012, 1.133], [3.205, 1.602, 1.133], [3.205, 4.807, 1.133], [1.602, 4.807, 2.266], [1.602, 8.012, 2.266], [1.602, 1.602, 2.266], [4.807, 4.807, 2.266], [4.807, 8.012, 2.266], [4.807, 1.602, 2.266], [1.602, 6.409, 3.399], [1.602, 0.0, 3.399], [1.602, 3.205, 3.399], [4.807, 6.409, 3.399], [4.807, 0.0, 3.399], [4.807, 3.205, 3.399], [3.204, 3.208, 4.534], [3.204, 6.411, 4.536], [3.205, 0.0, 4.533], [-0.001, 3.202, 4.534], [0.0, 6.408, 4.533], [0.0, -0.003, 4.536], [3.203, 4.81, 5.675], [3.201, 8.015, 5.673], [3.207, 1.603, 5.664], [0.002, 4.806, 5.666], [-0.004, 8.007, 5.674], [-0.002, 1.599, 5.674], [4.815, 4.802, 6.798], [1.611, 1.604, 6.796], [4.802, 8.01, 6.809], [1.598, 8.013, 6.809], [4.799, 1.598, 6.81], [1.595, 4.81, 6.81], [4.795, 6.399, 7.936], [1.591, 0.009, 7.937], [4.828, 3.205, 7.939], [1.623, 3.199, 7.938], [1.59, 6.413, 7.954], [4.795, 9.609, 7.955], [3.234, 3.202, 9.068], [0.03, 3.205, 9.069], [3.211, 6.366, 9.078], [0.006, 0.042, 9.079], [6.376, 6.433, 9.088], [3.172, 9.589, 9.09], [0.018, 4.813, 10.163], [3.224, 1.595, 10.164], [6.284, 8.085, 10.223], [3.081, 7.934, 10.225], [3.229, 4.791, 10.296], [0.025, 1.615, 10.298], [4.588, 8.797, 11.586], [1.383, 7.224, 11.586], [4.971, 4.423, 11.712], [1.768, 1.985, 11.713], [1.481, 4.614, 11.792], [4.687, 1.794, 11.792], [3.689, 6.539, 12.225], [0.481, 9.485, 12.227], [0.011, 2.958, 12.784], [3.216, 3.446, 12.783], [2.664, 8.548, 12.893], [5.868, 7.473, 12.893], [4.838, 0.356, 13.62], [1.632, 6.051, 13.62], [4.81, 5.27, 13.807], [1.602, 1.136, 13.809], [3.567, 2.033, 14.594], [0.362, 4.37, 14.593], [0.287, 9.111, 14.704], [3.494, 6.906, 14.703], [2.984, 9.295, 15.027], [2.966, 4.469, 14.952], [6.17, 1.934, 14.958], [6.188, 6.724, 15.025], [1.679, 2.844, 15.822], [1.67, 7.657, 15.897], [4.883, 3.56, 15.82], [4.873, 8.363, 15.9], [0.31, 0.454, 16.753], [0.322, 5.245, 16.745], [3.525, 1.161, 16.752], [3.513, 5.948, 16.747], [2.216, 4.322, 17.616], [2.223, 9.145, 17.635], [5.42, 2.079, 17.615], [5.426, 6.872, 17.637], [4.878, 9.283, 18.004], [4.874, 4.473, 17.953], [1.668, 1.937, 17.958], [1.672, 6.728, 17.998], [3.575, 2.852, 18.859], [3.573, 7.644, 18.86], [0.36, 3.563, 18.856], [0.377, 8.363, 18.863], [2.22, 0.448, 19.744], [2.235, 5.236, 19.738], [5.422, 1.165, 19.749], [5.438, 5.96, 19.737], [4.144, 4.346, 20.605], [4.131, 9.115, 20.594], [0.927, 2.098, 20.594], [0.939, 6.86, 20.606]]}, "structure_relaxed_in_r2scan": {"lattice_angstrom": [[6.409, 0.0, 0.0], [0.0, 9.614, 0.0], [-2.101, -4.011, 35.8]], "species": ["Ni", "Ni", "Ni", "Ni", "Si", "Si", "Si", "Si", "Si", "Si", "Si", "Si", "Ni", "Ni", "Ni", "Ni", "Ni", "Ni", "Ni", "Ni", "P", "P", "P", "P", "P", "P", "B", "B", "B", "B", "B", "B", "P", "P", "P", "P", "P", "P", "B", "B", "B", "B", "B", "B", "P", "P", "P", "P", "P", "P", "B", "B", "B", "B", "B", "B", "P", "P", "P", "P", "P", "P", "B", "B", "B", "B", "B", "B", "P", "P", "P", "P", "P", "P", "B", "B", "B", "B", "B", "B", "P", "P", "P", "P", "P", "P", "B", "B", "B", "B", "B", "B", "P", "P", "P", "P", "P", "P", "B", "B", "B", "B", "B", "B", "P", "P", "P", "P", "P", "P", "B", "B", "B", "B", "B", "B", "P", "P", "P", "P", "P", "P", "B", "B", "B", "B", "B", "B", "P", "P", "P", "P", "P", "P", "Ni", "Ni", "Ni", "Ni", "Ni", "Ni", "Ni", "Ni", "Si", "Si", "Si", "Si", "Si", "Si", "Si", "Si", "Ni", "Ni", "Ni", "Ni", "Ni", "Ni", "Ni", "Ni", "Si", "Si", "Si", "Si", "Si", "Si", "Si", "Si", "Ni", "Ni", "Ni", "Ni", "Ni", "Ni", "Ni", "Ni", "Si", "Si", "Si", "Si", "Si", "Si", "Si", "Si", "Ni", "Ni", "Ni", "Ni"], "cartesian_positions_angstrom": [[2.377, 3.654, -14.871], [5.581, 5.967, -14.876], [2.372, 8.467, -14.803], [5.579, 1.148, -14.8], [4.321, 7.629, -13.93], [1.119, 1.989, -13.93], [4.259, 2.757, -13.9], [1.053, 6.863, -13.9], [6.251, 4.427, -13.12], [3.04, 5.192, -13.115], [6.282, 9.364, -13.044], [3.074, 0.255, -13.048], [4.991, 6.139, -12.386], [1.79, 3.477, -12.382], [4.842, 1.314, -12.084], [1.64, 8.304, -12.085], [1.209, 5.799, -11.973], [4.42, 3.822, -11.972], [1.386, 1.143, -11.774], [4.59, 8.472, -11.776], [4.798, 6.698, -10.314], [1.592, 2.914, -10.313], [1.611, 6.887, -10.169], [4.816, 2.727, -10.171], [1.588, 9.39, -10.068], [4.792, 0.221, -10.067], [3.23, 6.497, -9.146], [6.378, 6.525, -9.138], [0.025, 3.116, -9.146], [3.174, 3.089, -9.138], [3.191, 0.006, -8.978], [-0.014, 9.606, -8.979], [3.199, 4.799, -8.081], [-0.006, 4.815, -8.082], [3.243, 8.015, -7.883], [0.038, 1.598, -7.884], [6.364, 8.02, -7.87], [3.159, 1.593, -7.87], [4.804, 4.809, -6.9], [1.598, 4.804, -6.9], [1.601, 8.01, -6.788], [4.805, 1.602, -6.788], [1.598, 1.601, -6.732], [4.802, 8.013, -6.732], [1.598, 3.231, -5.68], [1.601, 6.388, -5.698], [1.601, -0.009, -5.638], [4.805, 3.224, -5.698], [4.802, 6.383, -5.68], [4.806, 0.009, -5.637], [3.204, 0.001, -4.515], [3.205, 3.22, -4.546], [3.2, 6.394, -4.544], [6.408, -0.001, -4.515], [6.405, 3.22, -4.544], [6.409, 6.394, -4.546], [3.205, 1.602, -3.399], [3.205, 4.807, -3.399], [3.205, 8.012, -3.399], [6.409, 1.602, -3.399], [6.409, 4.807, -3.399], [6.409, 8.012, -3.399], [4.807, 8.012, -2.266], [4.807, 1.602, -2.266], [4.807, 4.807, -2.266], [1.602, 8.012, -2.266], [1.602, 1.602, -2.266], [1.602, 4.807, -2.266], [4.807, 9.614, -1.133], [4.807, 3.205, -1.133], [4.807, 6.409, -1.133], [1.602, 9.614, -1.133], [1.602, 3.205, -1.133], [1.602, 6.409, -1.133], [0.0, 6.409, 0.0], [0.0, 0.0, 0.0], [0.0, 3.205, 0.0], [3.205, 6.409, 0.0], [3.205, 0.0, 0.0], [3.205, 3.205, 0.0], [0.0, 8.012, 1.133], [0.0, 1.602, 1.133], [0.0, 4.807, 1.133], [3.205, 8.012, 1.133], [3.205, 1.602, 1.133], [3.205, 4.807, 1.133], [1.602, 4.807, 2.266], [1.602, 8.012, 2.266], [1.602, 1.602, 2.266], [4.807, 4.807, 2.266], [4.807, 8.012, 2.266], [4.807, 1.602, 2.266], [1.602, 6.409, 3.399], [1.602, 0.0, 3.399], [1.602, 3.205, 3.399], [4.807, 6.409, 3.399], [4.807, 0.0, 3.399], [4.807, 3.205, 3.399], [3.204, 3.208, 4.536], [3.204, 6.411, 4.537], [3.206, 0.0, 4.532], [-0.001, 3.202, 4.536], [0.001, 6.408, 4.532], [-0.0, -0.002, 4.537], [3.205, 4.81, 5.674], [3.202, 8.016, 5.669], [3.208, 1.603, 5.663], [0.003, 4.807, 5.663], [-0.003, 8.006, 5.669], [-0.0, 1.6, 5.672], [4.819, 4.802, 6.794], [1.614, 1.608, 6.793], [4.803, 8.01, 6.805], [1.598, 8.013, 6.805], [4.801, 1.599, 6.811], [1.596, 4.81, 6.813], [4.797, 6.399, 7.924], [1.591, 0.011, 7.921], [4.831, 3.209, 7.938], [1.626, 3.201, 7.938], [1.592, 6.418, 7.954], [4.796, 9.606, 7.953], [3.24, 3.204, 9.077], [0.035, 3.206, 9.078], [3.215, 6.362, 9.078], [0.01, 0.048, 9.075], [6.372, 6.442, 9.092], [3.166, 9.582, 9.088], [0.031, 4.821, 10.153], [3.235, 1.589, 10.148], [6.307, 8.098, 10.226], [3.105, 7.928, 10.225], [3.226, 4.79, 10.289], [0.022, 1.618, 10.286], [4.634, 8.743, 11.612], [1.429, 7.277, 11.609], [4.988, 4.443, 11.711], [1.786, 1.954, 11.71], [1.512, 4.62, 11.784], [4.715, 1.782, 11.776], [3.661, 6.518, 12.274], [0.464, 9.499, 12.276], [0.034, 2.968, 12.78], [3.239, 3.421, 12.782], [2.716, 8.596, 12.919], [5.922, 7.433, 12.926], [4.865, 0.357, 13.641], [1.663, 6.05, 13.64], [4.835, 5.248, 13.831], [1.63, 1.161, 13.836], [3.604, 2.029, 14.619], [0.403, 4.377, 14.603], [0.325, 9.126, 14.724], [3.533, 6.891, 14.724], [3.012, 9.287, 15.057], [2.996, 4.456, 14.97], [6.203, 1.949, 14.974], [6.217, 6.733, 15.06], [1.716, 2.84, 15.837], [1.705, 7.654, 15.886], [4.924, 3.57, 15.83], [4.906, 8.366, 15.89], [0.303, 0.444, 16.771], [0.308, 5.227, 16.764], [3.516, 1.178, 16.774], [3.501, 5.955, 16.77], [2.214, 4.338, 17.644], [2.232, 9.156, 17.643], [5.433, 2.064, 17.632], [5.426, 6.863, 17.653], [4.856, 9.269, 17.996], [4.857, 4.462, 17.96], [1.65, 1.947, 17.965], [1.649, 6.742, 17.992], [3.572, 2.844, 18.833], [3.565, 7.636, 18.859], [0.356, 3.564, 18.854], [0.371, 8.375, 18.842], [2.134, 0.441, 19.759], [2.15, 5.242, 19.763], [5.339, 1.164, 19.76], [5.356, 5.957, 19.76], [4.064, 4.359, 20.613], [4.046, 9.136, 20.601], [0.842, 2.076, 20.603], [0.859, 6.849, 20.611]]}}, {"contact_face": "(001)", "contact_strains_percent": [-4.3, -5.9], "area_angstrom2": 61.6, "formula": "B60Ni47P66Si40", "electron_barrier_eV": 1.36, "hole_barrier_eV": 0.58, "interface_energy_J_per_m2": 1.32, "rough_electron_barriers_at_the_semiconductors_upper_and_lower_faces_from_the_field_in_its_middle_eV": [1.3, 1.43], "k_mesh": [4, 4, 1], "largest_force_eV_per_angstrom": 0.101, "relaxation_settled": true, "thickest_mixed_layer_angstrom": 0.0, "contact_atoms": 87, "contact_atoms_over_3.6_angstrom_from_the_semiconductors": 66, "structure_from_the_learned_potential": {"lattice_angstrom": [[6.409, 0.0, 0.0], [0.0, 9.614, 0.0], [-0.006, 3.152, 41.146]], "species": ["Ni", "Ni", "Ni", "Ni", "Si", "Si", "Si", "Si", "Si", "Si", "Si", "Si", "Ni", "Ni", "Ni", "Ni", "Ni", "Ni", "Ni", "Ni", "P", "P", "P", "P", "P", "P", "B", "B", "B", "B", "B", "B", "P", "P", "P", "P", "P", "P", "B", "B", "B", "B", "B", "B", "P", "P", "P", "P", "P", "P", "B", "B", "B", "B", "B", "B", "P", "P", "P", "P", "P", "P", "B", "B", "B", "B", "B", "B", "P", "P", "P", "P", "P", "P", "B", "B", "B", "B", "B", "B", "P", "P", "P", "P", "P", "P", "B", "B", "B", "B", "B", "B", "P", "P", "P", "P", "P", "P", "B", "B", "B", "B", "B", "B", "P", "P", "P", "P", "P", "P", "B", "B", "B", "B", "B", "B", "P", "P", "P", "P", "P", "P", "B", "B", "B", "B", "B", "B", "P", "P", "P", "P", "P", "P", "B", "B", "B", "B", "B", "B", "P", "P", "P", "P", "P", "P", "Ni", "Ni", "Ni", "Ni", "Ni", "Ni", "Ni", "Si", "Si", "Si", "Si", "Si", "Si", "Si", "Si", "Ni", "Ni", "Ni", "Ni", "Ni", "Ni", "Ni", "Ni", "Si", "Si", "Si", "Si", "Si", "Si", "Si", "Si", "Ni", "Ni", "Ni", "Ni", "Ni", "Ni", "Ni", "Ni", "Si", "Si", "Si", "Si", "Si", "Si", "Si", "Si", "Ni", "Ni", "Ni", "Ni", "Ni", "Ni", "Ni", "Ni", "Si", "Si", "Si", "Si", "Si", "Si", "Si", "Si", "Ni", "Ni", "Ni", "Ni"], "cartesian_positions_angstrom": [[1.603, 1.634, -17.025], [4.805, 1.634, -17.025], [4.805, 6.455, -16.972], [1.602, 6.455, -16.972], [3.205, 0.118, -16.26], [6.409, 0.12, -16.258], [6.409, 5.024, -16.152], [3.204, 5.021, -16.155], [4.81, 3.174, -15.402], [1.604, 3.174, -15.402], [4.81, 7.994, -15.29], [1.605, 7.994, -15.29], [3.207, 1.726, -14.799], [6.412, 1.726, -14.798], [0.004, 6.55, -14.461], [3.208, 6.549, -14.463], [0.003, 4.03, -14.118], [3.208, 4.03, -14.118], [3.208, 9.038, -14.018], [6.412, 9.038, -14.017], [3.206, 1.408, -12.675], [6.411, 1.408, -12.674], [6.414, 5.309, -12.383], [3.209, 5.309, -12.384], [6.412, 7.656, -12.336], [3.208, 7.656, -12.337], [4.808, 1.557, -11.521], [1.605, 1.556, -11.521], [4.811, 4.948, -11.3], [1.606, 4.948, -11.3], [1.605, 7.912, -11.24], [4.809, 7.911, -11.24], [4.81, 3.205, -10.352], [1.604, 3.204, -10.353], [1.604, 9.613, -10.271], [4.809, 9.613, -10.272], [1.606, 6.411, -10.027], [4.809, 6.41, -10.026], [6.411, 3.202, -9.169], [3.206, 3.201, -9.171], [6.411, 9.617, -9.113], [3.207, 9.618, -9.114], [0.003, 6.409, -8.948], [3.207, 6.408, -8.946], [3.206, 1.613, -7.99], [6.411, 1.612, -7.991], [0.002, 4.762, -7.929], [3.206, 4.76, -7.93], [6.411, 8.045, -7.907], [3.206, 8.046, -7.908], [1.604, 1.611, -6.836], [4.809, 1.611, -6.837], [4.808, 4.775, -6.796], [1.604, 4.775, -6.797], [1.604, 8.037, -6.782], [4.808, 8.038, -6.782], [1.603, 3.191, -5.665], [1.603, 6.405, -5.678], [1.603, 0.02, -5.669], [4.808, 3.19, -5.666], [4.808, 6.406, -5.679], [4.808, 0.02, -5.668], [3.205, 0.01, -4.533], [3.205, 3.198, -4.532], [3.206, 6.408, -4.538], [6.41, 0.01, -4.534], [6.41, 3.198, -4.532], [6.41, 6.408, -4.537], [3.205, 1.602, -3.399], [3.205, 4.807, -3.399], [3.205, 8.012, -3.399], [6.409, 1.602, -3.399], [6.409, 4.807, -3.399], [6.409, 8.012, -3.399], [4.807, 8.012, -2.266], [4.807, 1.602, -2.266], [4.807, 4.807, -2.266], [1.602, 8.012, -2.266], [1.602, 1.602, -2.266], [1.602, 4.807, -2.266], [4.807, 9.614, -1.133], [4.807, 3.205, -1.133], [4.807, 6.409, -1.133], [1.602, 9.614, -1.133], [1.602, 3.205, -1.133], [1.602, 6.409, -1.133], [0.0, 6.409, 0.0], [0.0, 0.0, 0.0], [0.0, 3.205, 0.0], [3.205, 6.409, 0.0], [3.205, 0.0, 0.0], [3.205, 3.205, 0.0], [0.0, 8.012, 1.133], [0.0, 1.602, 1.133], [0.0, 4.807, 1.133], [3.205, 8.012, 1.133], [3.205, 1.602, 1.133], [3.205, 4.807, 1.133], [1.602, 4.807, 2.266], [1.602, 8.012, 2.266], [1.602, 1.602, 2.266], [4.807, 4.807, 2.266], [4.807, 8.012, 2.266], [4.807, 1.602, 2.266], [1.602, 6.409, 3.399], [1.602, 0.0, 3.399], [1.602, 3.205, 3.399], [4.807, 6.409, 3.399], [4.807, 0.0, 3.399], [4.807, 3.205, 3.399], [3.204, 3.2, 4.534], [3.204, 6.408, 4.536], [3.204, 0.002, 4.54], [-0.0, 3.203, 4.529], [0.0, 6.412, 4.53], [-0.0, 0.003, 4.536], [3.204, 4.8, 5.666], [3.204, 8.01, 5.676], [3.203, 1.604, 5.683], [-0.001, 4.806, 5.654], [-0.001, 8.011, 5.67], [-0.001, 1.608, 5.674], [4.814, 4.8, 6.787], [1.593, 4.802, 6.787], [4.81, 8.008, 6.809], [1.598, 8.007, 6.808], [4.812, 1.61, 6.818], [1.595, 1.61, 6.819], [1.597, 6.386, 7.929], [4.809, 6.385, 7.927], [4.816, 0.0, 7.946], [1.589, -0.001, 7.947], [4.813, 3.225, 7.951], [1.591, 3.226, 7.952], [6.407, 6.376, 9.062], [3.203, 6.39, 9.053], [3.202, 3.249, 9.074], [3.202, 0.011, 9.065], [6.407, 9.596, 9.112], [6.407, 3.225, 9.123], [3.201, 1.625, 10.145], [3.202, 8.004, 10.134], [6.405, 7.95, 10.217], [6.406, 1.586, 10.273], [6.403, 4.829, 10.279], [3.2, 4.84, 10.302], [4.658, 2.208, 11.649], [1.744, 2.202, 11.65], [1.688, 7.565, 11.656], [4.716, 7.572, 11.658], [4.841, 4.794, 11.877], [1.561, 4.791, 11.876], [6.403, 0.699, 12.366], [6.408, 3.24, 12.831], [3.2, 3.356, 12.91], [3.198, 8.33, 13.082], [6.409, 8.192, 12.991], [1.614, 6.379, 13.623], [4.79, 6.385, 13.623], [4.738, 1.37, 13.753], [1.665, 1.353, 13.751], [6.401, 4.878, 14.466], [3.206, 4.903, 14.53], [3.208, 0.089, 14.762], [6.396, 0.082, 14.72], [3.198, 7.271, 15.196], [3.196, 2.48, 15.19], [6.409, 7.263, 15.151], [6.412, 2.471, 15.135], [1.584, 8.736, 15.991], [1.585, 3.936, 15.892], [4.818, 8.729, 15.998], [4.819, 3.928, 15.894], [3.201, 0.928, 16.888], [3.201, 5.708, 16.791], [6.404, 0.956, 16.832], [6.404, 5.722, 16.757], [1.603, 2.406, 17.585], [1.6, 7.184, 17.591], [4.796, 2.405, 17.588], [4.798, 7.182, 17.596], [1.565, 9.601, 18.213], [1.579, 4.793, 18.141], [4.837, 9.601, 18.215], [4.822, 4.792, 18.142], [3.2, 8.138, 18.939], [3.2, 3.339, 18.934], [6.406, 8.103, 18.956], [6.406, 3.318, 18.942], [1.598, 1.554, 19.806], [1.6, 6.331, 19.795], [4.8, 1.554, 19.808], [4.798, 6.33, 19.798], [3.198, 0.067, 20.571], [3.198, 4.872, 20.575], [6.403, 0.065, 20.567], [6.404, 4.87, 20.569], [3.198, 7.275, 21.157], [3.198, 2.471, 21.169], [6.404, 7.27, 21.162], [6.404, 2.468, 21.172], [1.596, 8.75, 21.93], [1.596, 3.943, 21.932], [4.802, 8.749, 21.929], [4.802, 3.942, 21.931], [3.199, 0.91, 22.796], [3.198, 5.737, 22.796], [6.403, 0.905, 22.795], [6.403, 5.731, 22.796], [1.594, 2.369, 23.538], [1.593, 7.217, 23.559], [4.803, 2.369, 23.537], [4.804, 7.217, 23.559]]}, "structure_relaxed_in_r2scan": {"lattice_angstrom": [[6.409, 0.0, 0.0], [0.0, 9.614, 0.0], [-0.005, 3.16, 41.095]], "species": ["Ni", "Ni", "Ni", "Ni", "Si", "Si", "Si", "Si", "Si", "Si", "Si", "Si", "Ni", "Ni", "Ni", "Ni", "Ni", "Ni", "Ni", "Ni", "P", "P", "P", "P", "P", "P", "B", "B", "B", "B", "B", "B", "P", "P", "P", "P", "P", "P", "B", "B", "B", "B", "B", "B", "P", "P", "P", "P", "P", "P", "B", "B", "B", "B", "B", "B", "P", "P", "P", "P", "P", "P", "B", "B", "B", "B", "B", "B", "P", "P", "P", "P", "P", "P", "B", "B", "B", "B", "B", "B", "P", "P", "P", "P", "P", "P", "B", "B", "B", "B", "B", "B", "P", "P", "P", "P", "P", "P", "B", "B", "B", "B", "B", "B", "P", "P", "P", "P", "P", "P", "B", "B", "B", "B", "B", "B", "P", "P", "P", "P", "P", "P", "B", "B", "B", "B", "B", "B", "P", "P", "P", "P", "P", "P", "B", "B", "B", "B", "B", "B", "P", "P", "P", "P", "P", "P", "Ni", "Ni", "Ni", "Ni", "Ni", "Ni", "Ni", "Si", "Si", "Si", "Si", "Si", "Si", "Si", "Si", "Ni", "Ni", "Ni", "Ni", "Ni", "Ni", "Ni", "Ni", "Si", "Si", "Si", "Si", "Si", "Si", "Si", "Si", "Ni", "Ni", "Ni", "Ni", "Ni", "Ni", "Ni", "Ni", "Si", "Si", "Si", "Si", "Si", "Si", "Si", "Si", "Ni", "Ni", "Ni", "Ni", "Ni", "Ni", "Ni", "Ni", "Si", "Si", "Si", "Si", "Si", "Si", "Si", "Si", "Ni", "Ni", "Ni", "Ni"], "cartesian_positions_angstrom": [[1.603, 1.63, -17.018], [4.805, 1.63, -17.019], [4.81, 6.457, -16.98], [1.598, 6.457, -16.979], [3.204, 0.104, -16.27], [6.409, 0.106, -16.265], [6.409, 5.032, -16.176], [3.204, 5.037, -16.176], [4.807, 3.175, -15.415], [1.604, 3.175, -15.415], [4.808, 7.976, -15.289], [1.603, 7.976, -15.288], [3.206, 1.721, -14.804], [6.41, 1.722, -14.802], [0.001, 6.552, -14.446], [3.206, 6.552, -14.44], [0.001, 4.03, -14.135], [3.206, 4.03, -14.136], [3.206, 9.044, -14.037], [6.41, 9.045, -14.034], [3.205, 1.394, -12.669], [6.41, 1.392, -12.667], [6.41, 5.287, -12.38], [3.206, 5.284, -12.379], [6.41, 7.654, -12.337], [3.206, 7.654, -12.337], [4.807, 1.564, -11.524], [1.603, 1.566, -11.524], [4.808, 4.944, -11.299], [1.603, 4.944, -11.299], [1.603, 7.907, -11.252], [4.807, 7.91, -11.251], [4.807, 3.206, -10.345], [1.604, 3.208, -10.343], [1.603, 9.606, -10.277], [4.808, 9.608, -10.274], [1.603, 6.408, -10.034], [4.808, 6.409, -10.035], [6.409, 3.207, -9.168], [3.206, 3.204, -9.166], [6.411, 9.613, -9.119], [3.204, 9.614, -9.12], [0.0, 6.411, -8.953], [3.206, 6.412, -8.953], [3.206, 1.61, -7.995], [6.409, 1.612, -7.997], [0.002, 4.768, -7.929], [3.204, 4.768, -7.93], [6.41, 8.043, -7.91], [3.206, 8.045, -7.909], [1.602, 1.605, -6.841], [4.808, 1.607, -6.838], [4.807, 4.778, -6.799], [1.604, 4.777, -6.796], [1.603, 8.036, -6.783], [4.808, 8.034, -6.782], [1.603, 3.188, -5.671], [1.603, 6.405, -5.676], [1.603, 0.018, -5.668], [4.808, 3.191, -5.671], [4.808, 6.404, -5.675], [4.807, 0.017, -5.669], [3.205, 0.01, -4.532], [3.205, 3.197, -4.534], [3.205, 6.407, -4.537], [6.409, 0.01, -4.533], [6.41, 3.196, -4.534], [6.41, 6.407, -4.536], [3.205, 1.602, -3.399], [3.205, 4.807, -3.399], [3.205, 8.012, -3.399], [6.409, 1.602, -3.399], [6.409, 4.807, -3.399], [6.409, 8.012, -3.399], [4.807, 8.012, -2.266], [4.807, 1.602, -2.266], [4.807, 4.807, -2.266], [1.602, 8.012, -2.266], [1.602, 1.602, -2.266], [1.602, 4.807, -2.266], [4.807, 9.614, -1.133], [4.807, 3.205, -1.133], [4.807, 6.409, -1.133], [1.602, 9.614, -1.133], [1.602, 3.205, -1.133], [1.602, 6.409, -1.133], [0.0, 6.409, 0.0], [0.0, 0.0, 0.0], [0.0, 3.205, 0.0], [3.205, 6.409, 0.0], [3.205, 0.0, 0.0], [3.205, 3.205, 0.0], [0.0, 8.012, 1.133], [0.0, 1.602, 1.133], [0.0, 4.807, 1.133], [3.205, 8.012, 1.133], [3.205, 1.602, 1.133], [3.205, 4.807, 1.133], [1.602, 4.807, 2.266], [1.602, 8.012, 2.266], [1.602, 1.602, 2.266], [4.807, 4.807, 2.266], [4.807, 8.012, 2.266], [4.807, 1.602, 2.266], [1.602, 6.409, 3.399], [1.602, 0.0, 3.399], [1.602, 3.205, 3.399], [4.807, 6.409, 3.399], [4.807, 0.0, 3.399], [4.807, 3.205, 3.399], [3.204, 3.197, 4.537], [3.204, 6.405, 4.539], [3.204, 0.001, 4.543], [-0.0, 3.2, 4.531], [-0.0, 6.407, 4.531], [-0.0, 0.003, 4.539], [3.204, 4.794, 5.668], [3.204, 8.01, 5.674], [3.204, 1.603, 5.69], [-0.001, 4.801, 5.655], [-0.0, 8.011, 5.667], [-0.001, 1.606, 5.68], [4.817, 4.795, 6.79], [1.59, 4.794, 6.791], [4.81, 8.008, 6.808], [1.598, 8.008, 6.809], [4.814, 1.609, 6.832], [1.593, 1.609, 6.832], [1.596, 6.386, 7.916], [4.81, 6.387, 7.915], [4.82, -0.007, 7.953], [1.586, -0.006, 7.953], [4.818, 3.224, 7.964], [1.587, 3.224, 7.965], [6.407, 6.377, 9.056], [3.203, 6.38, 9.04], [3.203, 3.258, 9.087], [3.203, -0.004, 9.077], [6.407, 9.589, 9.141], [6.406, 3.228, 9.161], [3.202, 1.629, 10.126], [3.202, 7.978, 10.127], [6.406, 7.928, 10.222], [6.406, 1.579, 10.297], [6.405, 4.853, 10.289], [3.203, 4.854, 10.303], [4.612, 2.174, 11.673], [1.791, 2.167, 11.672], [1.702, 7.539, 11.666], [4.703, 7.549, 11.668], [4.835, 4.807, 11.887], [1.567, 4.802, 11.883], [6.401, 0.737, 12.405], [6.409, 3.242, 12.836], [3.197, 3.383, 12.934], [3.198, 8.35, 13.106], [6.41, 8.214, 12.998], [1.613, 6.378, 13.668], [4.79, 6.391, 13.669], [4.74, 1.384, 13.824], [1.667, 1.348, 13.812], [6.397, 4.871, 14.466], [3.21, 4.906, 14.548], [3.213, 0.078, 14.787], [6.392, 0.07, 14.735], [3.196, 7.261, 15.218], [3.185, 2.475, 15.227], [6.411, 7.253, 15.165], [6.423, 2.462, 15.166], [1.584, 8.739, 15.984], [1.584, 3.955, 15.881], [4.818, 8.727, 15.995], [4.818, 3.934, 15.879], [3.201, 0.915, 16.903], [3.203, 5.699, 16.813], [6.404, 0.95, 16.849], [6.402, 5.71, 16.759], [1.61, 2.422, 17.565], [1.596, 7.194, 17.572], [4.79, 2.42, 17.57], [4.803, 7.19, 17.579], [1.564, 9.618, 18.236], [1.569, 4.808, 18.161], [4.837, 9.617, 18.24], [4.832, 4.806, 18.164], [3.198, 8.127, 18.902], [3.198, 3.35, 18.912], [6.406, 8.093, 18.926], [6.406, 3.313, 18.919], [1.6, 1.564, 19.823], [1.601, 6.341, 19.801], [4.798, 1.564, 19.827], [4.798, 6.34, 19.805], [3.199, 0.057, 20.512], [3.199, 4.869, 20.533], [6.404, 0.057, 20.51], [6.404, 4.867, 20.52], [3.198, 7.269, 21.147], [3.198, 2.464, 21.156], [6.405, 7.266, 21.154], [6.405, 2.464, 21.158], [1.597, 8.769, 21.877], [1.595, 3.963, 21.885], [4.801, 8.768, 21.876], [4.803, 3.962, 21.884], [3.199, 0.906, 22.773], [3.199, 5.739, 22.779], [6.403, 0.901, 22.764], [6.404, 5.735, 22.779], [1.593, 2.386, 23.457], [1.596, 7.233, 23.475], [4.805, 2.386, 23.457], [4.802, 7.233, 23.475]]}}], "notes_on_the_results": {"notes": ["in cells 1 and 2 the two interfaces together are rich in the semiconductor's anions, as the search could choose among a face's endings and add atoms; a real contact with fewer to draw on could have another barrier", "the search could add or remove atoms at the chemical potentials given, as if from a reservoir, and the interface energy includes what that gained; had the two crystals been their only source, with pure elements left over, the same cells would give 2.13 J/m², or less if those elements reacted in turn"]}, "run_times": ["structure search with the learned potential PET-MAD, 2 runs (186 to 213 atoms): 1,356 to 1,461 s each on 16 vCPUs (AMD EPYC).", "r²SCAN relaxation in our DFT code, 2 runs (186 to 213 atoms): 90 to 314 s each on 16 vCPUs (AMD EPYC, Intel Xeon).", "r²SCAN single point in our DFT code (186 atoms): 907 s on 16 vCPUs (AMD EPYC).", "r²SCAN single point in our DFT code (213 atoms): 187 s on 16 vCPUs (AMD EPYC)."]}